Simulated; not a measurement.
{"formula": "GdMnGe2O7", "space_group": "Cmme", "property": "band gap and magnetic moments under pressure", "method": {"name": "r²SCAN+U (U = 1.7 eV on Mn), from cells of slightly less and more volume with the shape and atoms relaxed, at 0 K", "program": "dft", "known_error": "In our tests of r²SCAN on nine mostly stiff crystals without moments, the gap's dE/d ln V was on average 1.0 eV from the measured one and its dE/dP 7 meV per GPa, though a soft crystal's error per GPa can be many times that, and those tests say nothing of a magnet's slopes."}, "notes": ["The remaining notes are on the crystal's structure and ground state.", "In our tests on oxides, the gap in r²SCAN with a U missed measured ones by 0.5 eV on average, and was about as often too wide as too narrow.", "r²SCAN+U can choose the wrong magnetic order, or give one to a crystal that really has none."], "caution": "The crystal's structure or ground state is in some doubt; see the notes after the results.", "values": {"gap_slope_with_pressure_meV_per_GPa": 38.8, "gap_slope_with_log_volume_eV": -5.7, "least_direct_gap_slope_with_log_volume_eV": -6.31, "log_moment_slope_with_log_volume": 0.09, "hydrostatic_bulk_modulus_GPa": 147}, "structure": {"cell": {"a": 7.867, "b": 13.531, "c": 4.751}, "sites": [["Gd", "4a", 0.25, 0, 0], ["Mn", "4e", 0.25, 0.25, 0], ["Ge", "8m", 0, 0.137, 0.4802], ["O", "4g", 0, 0.25, 0.685], ["O", "8m", 0, 0.0468, 0.7391], ["O", "16o", 0.1726, 0.1459, 0.2421]], "relaxed_in": "r²SCAN+U (U = 1.7 eV on Mn)", "starting_structure": "a calculated one from the Materials Project"}, "ground_state": {"method": "r²SCAN+U", "program": "dft", "energy_above_hull_meV_per_atom": 0, "band_gap_eV": 2.12, "magnetic_order": "antiferromagnetic", "kind_of_order_is_decided_in_this_method": false}, "notes_on_the_results": {"notes": ["With 2% less and more volume (steps of 0.02 in ln V), and the shape and atoms relaxed, in the same magnetic order, the pressure changes by +3.09 and −2.78 GPa, which is a bulk modulus of 147 GPa. Each 1% of volume changes a by 0.54%, b by 0.23% and c by 0.23%.", "The r²SCAN+U gap changes by +112 meV when squeezed and by −116 meV when stretched, so dE/d ln V is −5.70 eV and dE/dP is 38.8 meV per GPa.", "The least direct gap changes by +124 meV when squeezed and by −128 meV when stretched, so its dE/d ln V is −6.31 eV and its dE/dP is 43.0 meV per GPa.", "The integral of the spin density's size, which is 1.02 μB per atom, changes by −0.17% when squeezed and by +0.18% when stretched, so d ln m/d ln V is 0.09.", "The remaining notes are on the crystal's structure and ground state.", "The magnetic order is undecided, since the lowest states are too close to rank with confidence."]}, "run_times": {"this_property": ["r²SCAN+U relaxation in a fixed cell, 6 runs (22 atoms, 160 k-points, spin-polarised): from 37 s (2 steps) to 3.7 min (4 steps) on 16 vCPUs, summing to 8.9 min.", "r²SCAN+U single point with band energies, 3 runs (22 atoms, 160 k-points, bands at 46 k-points, spin-polarised): 28 to 94 s each on 16 vCPUs, summing to 2.6 min.", "Together these used 3.1 vCPU-hours."]}}